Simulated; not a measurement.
{"step": "Ru(dmbd)(CO)3* → Ru(CO)3* + dmbd*", "covered_by": "CO*, 10 in the cell, or 5.9 a nm²", "abbreviations": {"dmbd": "2,3-dimethylbutadiene, C6H10"}, "face": "Ru(10-15)", "about": "Part of a network of reactions for the thermal atomic layer deposition of Ru on itself. The slab was cut from the crystal at rev-vdW-DF2's lattice (a = 2.711, c = 4.276 Å), and is 7.2 Å thick, with its lowest 50% of atoms held. It has narrow (0001) terraces, between steps of both close-packed sorts. In rev-vdW-DF2's tests of this slab with Cl, CO and an adatom, a finer k-mesh than the energies' moved an energy of adsorption by up to 0.01 eV (0.6%), a wider cell (where the site was the same) by 0.01 eV (0.6%), and more held layers by 0.13 eV (7.0%), where the percentages are of those energies' mean size.", "method": "Plane-wave PAW DFT in our DFT code. rev-vdW-DF2 made the structures and vibrations, from starts that learned potentials proposed, and r²SCAN+rVV10, optB88-vdW and RPBE are single points on those structures. optB88-vdW is close kin to rev-vdW-DF2, so their agreement shows little. RPBE has no dispersion, so it binds large fragments too weakly, to the slab and to each other. A star marks what is adsorbed. Energies are electronic, with no zero-point energy unless they say so. PET-MAD ran with D3 dispersion. The slab is Ru100, with its lowest 50 atoms held, in a cell of 1.69 nm² by 27.5 Å, with a dipole correction. Its k-mesh is 2×2 shifted for structures and 2×2 shifted for energies, which are extrapolated from a Gaussian smearing of 0.2 eV. Each energy had a search for lower electronic states. rev-vdW-DF2's also tested for a magnet, and the other methods have spin only where it found one. In a bond or a structure the slab's atoms are marked (s) and the layer's (l), and z is from the slab's highest atom under the layer alone. Atoms count as bonded within 1.22 times the sum of their covalent radii plus 0.1 Å, and hollows of different stacking aren't told apart. Wavenumbers are with the slab held still, so by the reduced mass the stretch of a bond to one of its atoms is too low, by up to about half where that atom is much the lighter. The layer is held still too, so the stretch of a heavy atom's bond to one of its light atoms can be several times too low. The layer's copies are spectators, and whatever the equation names is added to them. Every structure has that same count, which stay whole on the slab but are arranged anew, and its energy is taken against the layer alone, as its own search arranged it, which needn't be the lowest way. What is added can squeeze the spectators into the rest of a small cell, which can cost more than on a wide face at this coverage. Only a metal atom that is added, bare or in a complex, may bond to spectators, and not if one of its ligands is their like. Any other bond to one counts as another species, and so as another step. Whether such a layer would form, or last at a process's temperature, isn't tested here. Each reactant and product is at its lowest found, in a cell of its own with the whole layer. But Ru(dmbd)(CO)3* was sought by landing the free molecule, so a lower form may lie behind a barrier. A path may pass through such a form, and the values still count from the given one.", "the_layer_alone_in_rev-vdW-DF2": {"copies_by_their_bonds": {"C to 2 Ru": 10}}, "search": "The learned potential PET-MAD began 64 scans, tried tops in 80 further arrangements of the spectators, and refined the lowest. A further search put DFT's top on the clean face among the spectators. Another search began from a low pose of Ru(dmbd)(CO)3* that DFT had relaxed. DFT tried only the lowest few paths, and a lower one may exist. Moves between sites, of the spectators too, are taken to be faster than the step.", "known_errors": ["Against 15 barriers of small molecules on Ru, Rh, Ir and NiAl, derived from measurements (three are those of functionals that match molecular beams, one of them RPBE), the mean absolute error was 0.41 eV (46% of the mean size) in rev-vdW-DF2, 0.50 (55%) in r²SCAN+rVV10, 0.35 (39%) in optB88-vdW and 0.16 (18%) in RPBE. On average rev-vdW-DF2 put the 7 from the gas 0.56 eV (77%) too low, the 5 splittings on the surface 0.29 eV (31%) too low and the 3 recombinations 0.28 eV (22%) too high. In rev-vdW-DF2, 29 differences between them of over 0.2 eV (0.87 on average) were 58% off, and 86% had the right sign. So rev-vdW-DF2 missed our pass mark (0.2 eV and 25%, with differences under 50% off and 85% right in sign). RPBE met it. Trends between faces are barely tested. No measured case had a halogen, a precursor or a large ligand, or was on Mo or a silicide.", "In all 26 whole reactions that were checked against tabulated enthalpies (of metal halides, carbonyls and RuO₄), all four methods put the way from the gaseous precursor to the film too far uphill, by a mean 1.6 to 1.9 eV a molecule (47% to 57% of the mean size). Their spread doesn't show this error, and how it's shared among the steps is unknown.", "That check is of clean faces. Among spectators only two values were checked, water's binding among O on Ru and CO's barrier to burning among O on Rh (with 0.44 of a layer, against the measured 0.5), and the mean absolute error was 0.18 eV (20% of the mean size) in rev-vdW-DF2, 0.33 (37%) in r²SCAN+rVV10, 0.18 (21%) in optB88-vdW and 0.27 (30%) in RPBE. These are too few for a pass.", "A lower arrangement may exist. A fragment that is no step's reactant has seldom had such a start.", "Of 161 random states and tops on covered faces, a search twice as long from another seed found one lower by over 0.1 eV for 29 (18%), by 1.12 eV at most, and only a higher one for 25. It found one for 1 of the 2 that had none.", "In 14 random cases with no spin in the narrower cells, VASP's r²SCAN+rVV10 gave the saddles' heights over their two ends within 0.008 eV of this program's on average (1.0% of their mean size), and 0.04 eV at worst."], "outcome": "In DFT a rough band between a minimum of the reactants and one of the products showed no saddle above both, so the top is the highest minimum on it.", "top_above_the_reactants_eV": {"covered": {"rev-vdW-DF2": 1.11, "r²SCAN+rVV10": 1.26, "optB88-vdW": 1.05, "RPBE": 0.79, "range": "0.47 eV, 45% of their mean size (0.21 eV without RPBE)"}, "clean": {"rev-vdW-DF2": 0.56, "r²SCAN+rVV10": 0.55, "optB88-vdW": 0.58, "RPBE": 0.59}}, "top_above_the_free_molecule_eV": {"covered": {"rev-vdW-DF2": -3.25, "r²SCAN+rVV10": -3.93, "optB88-vdW": -3.21, "RPBE": 0.49, "range": "4.42 eV, 162% of their mean size (0.72 eV without RPBE)", "signs": "differ, but only by RPBE's"}, "clean": {"rev-vdW-DF2": -4.29, "r²SCAN+rVV10": -5.05, "optB88-vdW": -4.09, "RPBE": -1.3}}, "rise_of_the_top_from_the_clean_face_eV": {"rev-vdW-DF2": 1.04, "r²SCAN+rVV10": 1.12, "optB88-vdW": 0.88, "RPBE": 1.79, "range": "0.91 eV, 75% of their mean size (0.24 eV without RPBE)", "signs": "agree"}, "rates": {"about": "By transition-state theory, at kT/h over the highest in free energy of the top and the two sides, with no tunnelling, diffusion or count of equivalent paths. Where two fragments meet, a constant is per site, and is to be multiplied by both coverages. The adsorbate's atoms vibrate harmonically on a rigid slab, with imaginary modes and those under 50 cm⁻¹ raised to that, which understates the entropy of what is loosely bound. They leave out the layer's own vibrations and the entropy of its arrangements. The products apart have no energy here, so no rise to them is counted.", "°C": [200, 300, 400], "forward": {"rev-vdW-DF2_zero_point_change_to_the_top_eV": -0.09, "rev-vdW-DF2_prefactor_over_the_top_at_300_°C_per_s": "2.4e+14", "log10_rate_constant_per_s": {"rev-vdW-DF2": [3.3, 5.4, 6.8], "r²SCAN+rVV10": [1.7, 4.1, 5.7], "optB88-vdW": [4.0, 5.9, 7.3], "RPBE": [6.8, 8.2, 9.3], "range": [5.1, 4.1, 3.6], "range_without_RPBE": [2.3, 1.8, 1.6]}}, "from_the_gas": {"about": "Of an ideal gas that is trapped at every collision, and then either leaves or takes this step, on 15 sites a nm². It assumes a free way to where the path begins, which may be a ready hole in the layer, so the real chance may be orders of magnitude lower.", "collisions_per_site_and_s_at_10_Pa": [4900.0, 4500.0, 4100.0], "log10_chance_per_collision_if_the_way_in_is_free": {"rev-vdW-DF2": [0.0, 0.0, 0.0], "r²SCAN+rVV10": [0.0, 0.0, 0.0], "optB88-vdW": [0.0, 0.0, 0.0], "RPBE": [-10.7, -9.8, -9.1], "range": [10.7, 9.8, 9.1], "range_without_RPBE": [0.0, 0.0, 0.0]}}}, "in_rev-vdW-DF2": {"apart": {"Ru(dmbd)(CO)3*": "Ru to 5 Ru; C to 2 Ru (×2); C to 1 Ru (×2); O to 1 Ru (×2)"}, "along_the_path": {"before": {"eV_against_the_top_on_the_structures_mesh": -1.03, "parting_Ru1–C11_Å": 2.23, "bonded": "Ru to 5 Ru; C to 2 Ru (×2); C to 1 Ru (×2); O to 1 Ru (×2)"}, "top": {"eV_against_the_top_on_the_structures_mesh": 0.0, "parting_Ru1–C11_Å": 3.75, "bonded": "Ru to 5 Ru; C to 3 Ru; C to 1 Ru (×2); O to 1 Ru (×2); C to 2 Ru"}, "after": {"eV_against_the_top_on_the_structures_mesh": 0.0, "parting_Ru1–C11_Å": 3.75, "bonded": "Ru to 5 Ru; C to 3 Ru; C to 1 Ru (×2); O to 1 Ru (×2); C to 2 Ru"}}, "at_the_top": {"bonds_to_the_slab_Å": {"Ru1–Ru(s)": [2.59, 2.69, 2.72, 2.78, 2.95], "C2–Ru(s)": [2.21, 2.35, 2.35], "C5–Ru(s)": [2.23], "C18–Ru(s)": [2.0], "O19–Ru(s)": [2.34], "C22–Ru(s)": [2.15, 2.38], "O23–Ru(s)": [2.21]}, "own_bonds_Å": {"C2–C5": 1.46, "C5–C6": 1.51, "C5–C10": 1.48, "C10–C11": 1.35, "C10–C14": 1.51, "Ru1–C18": 2.04, "C18–O19": 1.22, "Ru1–C20": 1.91, "C20–O21": 1.15, "Ru1–C22": 1.99, "C22–O23": 1.23}, "bader_charge_e": -0.88, "bader_charges_e": {"Ru1": 0.44, "C2": -0.31, "C5": -0.08, "C6": 0.02, "C10": -0.01, "C11": -0.04, "C14": 0.03, "C18": 0.56, "O19": -1.08, "C20": 0.94, "O21": -1.08, "C22": 0.5, "O23": -1.08}, "work_function_eV": {"the_layer_alone": 6.59, "with_it": 5.83}, "wavenumbers_cm-1": "30 42 76 83 95 100 103 115 117 140 165 176 192 224 244 256 272 305 316 331 336 349 366 376 391 429 440 452 460 471 485 524 540 642 699 712 892 895 946 974 990 1015 1023 1086 1160 1186 1262 1315 1345 1360 1385 1406 1415 1434 1448 1517 1557 1571 1994 2529 2596 2873 2930 2947 2999 3039 3042 3043 3130", "to_the_nearest_spectators_Å": ["H9–O(l) 2.75", "H4–C(l) 2.80", "O23–C(l) 2.88"], "structure_Å": "Ru1 0.00 0.00 0.69; C2 4.51 -0.99 1.14; H3 5.57 -0.60 1.04; H4 4.58 -2.04 1.58; C5 3.69 -0.06 1.91; C6 4.31 1.29 2.21; H7 4.96 1.22 3.10; H8 4.96 1.62 1.38; H9 3.57 2.07 2.40; C10 2.68 -0.56 2.88; C11 2.33 -1.87 2.96; H12 2.74 -2.65 2.32; H13 1.59 -2.20 3.69; C14 2.08 0.44 3.83; H15 1.65 1.31 3.30; H16 2.85 0.84 4.51; H17 1.30 -0.02 4.44; C18 0.08 1.99 1.10; O19 -0.33 3.00 1.65; C20 -1.13 -0.15 2.22; O21 -1.79 -0.20 3.16; C22 0.30 -1.96 0.49; O23 0.32 -3.04 1.07; Ru(s) -0.52 0.94 -1.67; Ru(s) 0.81 -1.46 -1.53; Ru(s) -1.81 -1.32 -0.87; Ru(s) 1.53 2.00 -0.27; Ru(s) 2.82 -0.35 -0.12; Ru(s) 5.34 -0.56 -1.01; Ru(s) 4.02 -2.83 -0.22; Ru(s) 0.16 4.34 -0.20; Ru(s) -0.49 -3.75 -0.86; O(l) 2.89 4.72 2.11; C(l) 7.06 -3.16 0.91; C(l) -2.05 -4.61 1.49"}}, "doubts": ["The barrier to getting through the layer from the gas has no estimate here, and may be what limits this step.", "Some of these results are doubtful; see the notes after them."], "notes_on_the_results": {"doubts": ["On PET-MAD 18 of 112 starts of Ru(dmbd)(CO)3* on the clean face broke up, so it may split as it lands. Its state is only the lowest that stayed whole."]}, "run_times": ["a search for a fragment's layers with the learned potential PET-MAD (170 atoms): 7,143 s on 16 vCPUs (AMD EPYC).", "anneals by molecular dynamics, and relaxations with a learned potential, and not DFT (120 atoms): 60 s on one shared H100.", "relaxations with a learned potential, and not DFT (120 atoms): 2 s on one shared H100.", "rev-vdW-DF2 relaxation of a slab in our DFT code, 4 runs (120 atoms): 551 to 918 s each on 16 vCPUs (AMD EPYC, Intel Xeon).", "rev-vdW-DF2 single point on a slab in our DFT code, with a search for lower electronic states, 4 runs (120 to 143 atoms): 62 to 1,564 s each on 16 vCPUs (AMD EPYC, Intel Xeon).", "a search for a fragment's poses with the learned potential PET-MAD (123 atoms): 3,363 s on 16 vCPUs (Intel Xeon).", "a search for a step's saddles with the learned potential PET-MAD, 4 runs (123 to 143 atoms): 2,062 to 12,865 s each on 16 vCPUs (AMD EPYC, Intel Xeon).", "a search for a fragment's poses among spectators with the learned potential PET-MAD (143 atoms): 1,599 s on 16 vCPUs (AMD EPYC).", "rev-vdW-DF2 search for a saddle and its ends in our DFT code, with the learned potential PET-MAD choosing the steps, 2 runs (143 atoms): 6,476 to 13,807 s each on 16 vCPUs (AMD EPYC, Intel Xeon).", "r²SCAN+rVV10 single point on a slab in our DFT code, with a search for lower electronic states, 2 runs (120 to 143 atoms): 522 to 545 s each on 16 vCPUs (Intel Xeon).", "optB88-vdW single point on a slab in our DFT code, with a search for lower electronic states, 2 runs (120 to 143 atoms): 100 to 140 s each on 16 vCPUs (AMD EPYC, Intel Xeon).", "RPBE single point on a slab in our DFT code, with a search for lower electronic states, 2 runs (120 to 143 atoms): 72 to 128 s each on 16 vCPUs (Intel Xeon).", "rev-vdW-DF2 force constants of an adsorbate by finite differences in our DFT code, 4 runs (143 atoms): 2,192 to 3,655 s each on 16 vCPUs (Intel Xeon)."]}